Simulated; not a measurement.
{"formula": "Ag4InP10", "space_group": "R3m", "property": "optical response and colour of a metal", "method": {"name": "r²SCAN", "program": "dft", "known_error": "In our tests on 21 metals, its reflectance near 633 nm missed the measured one by 4 percentage points in the median, but by 19 to 28 in copper, TiN and AuAl₂, and in an earlier test by 38 in VN."}, "notes": ["The spectrum is that of independent particles, without local fields or spin–orbit coupling. The free electrons' damping isn't calculated, but taken as 0.1 eV. The transitions between bands are smeared by 0.1 eV, and their lifetimes, which would smooth peaks and dips, are left out.", "A reflectance is a flat surface's at normal incidence, and the colour is that of its mirror reflection in daylight. They and ε are means over polarisations. The film is free-standing and has that mean ε, and the sunlight is AM1.5G. The sphere is far smaller than the wavelength, and a value for a range is a mean over photon energy.", "r²SCAN puts the filled d bands of Ag too high, so any transitions from them begin too low, in a true metal by some tenths of an eV.", "The lowest plasmon is taken as the first energy at which ε₁ rises through zero with an ε₂ under 2, or under 5 if that zero is sharp. The strongest peak of energy loss can lie far higher. Over 8 eV ε₁ often grazes zero, so the plasmon can be many eV wide, and another zero could have counted. Its energy hasn't been tested against measurement."], "structure": {"cell": {"a": 7.476, "c": 18.767}, "sites": [["Ag", "3a", 0, 0, 0], ["Ag", "9b", 0.1321, 0.8679, 0.4629], ["In", "3a", 0, 0, 0.5875], ["P", "3a", 0, 0, 0.1305], ["P", "9b", 0.1559, 0.8441, 0.3283], ["P", "9b", 0.1736, 0.8264, 0.8347], ["P", "9b", 0.1756, 0.8244, 0.9513]], "relaxed_in": "r²SCAN", "starting_structure": "a guess, made by putting other elements into another crystal's structure, and relaxing or resizing it with learned potentials"}, "values": {"unscreened_plasma_energy_of_free_electrons_eV": 2.26, "least_unscreened_plasma_energy_over_polarisations_eV": 1.53, "polarisation_of_plasmon_and_onset": "across c", "lowest_plasmon_eV": 16.05, "interband_onset_eV": null, "reflectance_percent": {"450 nm": 35, "550 nm": 34, "633 nm": 34, "650 nm": 34}, "permittivity_at_633_nm": {"ε1": 12, "ε2": 5.7}, "interband_ε2": {"0.5 eV": 6.6, "0.75 eV": 3.7, "1 eV": 2.4, "1.25 eV": 1.7, "1.5 eV": 2.0, "2 eV": 5.6, "3 eV": 8.9, "5 eV": 12}, "colour_CIELAB": {"L*": 65, "a*": -1, "b*": -2, "C*": 2}, "sunlight_absorbed_by_an_opaque_piece_percent": 68, "daylight_through_a_10_nm_film_percent": 47, "width_of_hyperbolic_range_eV": 0.0, "absorption_of_a_small_sphere_in_water_um2_per_um3": {"400 to 700 nm": 5.7, "700 to 1350 nm": 2.7}, "mean_interband_ε2_from_800_to_2500_nm": 3.1}, "ground_state": {"method": "r²SCAN", "program": "dft", "energy_above_hull_meV_per_atom": 21, "magnetic_order": "none"}, "notes_on_the_results": {"notes": ["The free electrons' plasma energy is 2.26 eV (2.5 across c and 1.5 along c). The plasmon is given for light polarised across c, where the crystal conducts best. That polarisation's ε₁ first rises through zero at 0.83 eV, but with an ε₂ of 4.8 that is too damped to count as a plasmon. With such a loss a zero counts only if its width is under a fifth of its energy, and this one's width is 0.35 eV. The lowest zero that is sharp, or has little loss, is the plasmon at 16.05 eV.", "Up to 8 eV, the mean ε₂ of the transitions between bands has a local peak of 18 at 4.2 eV. For light polarised across c, the ε₂ of the transitions between bands is already over 1 at 0.3 eV, the lowest energy that is looked at, so no onset is given. A clear window, in which it stays under 1 just above the plasmon, is looked for only where the plasmon lies under 5 eV.", "At 633 nm, depending on the polarisation, it reflects 32% across c and 38% along c, a contrast of 7 points by the unrounded values.", "Between 0.5 and 5 eV, a small sphere of it in water absorbs with its most prominent peak at 0.77 eV, where its cross-section for each volume is 10 μm² per μm³ and ε is −2.2 + 5.5i for the polarisation that absorbs most. By 5 eV that cross-section has risen further, to 42. The sphere's plasmon needs ε₁ near −3.5 and a small ε₂.", "From 4.47 eV to 4.91 eV, ε₁ is negative for one polarisation and positive for another, and that is the widest of several such stretches. But to count as hyperbolic it has to be larger in size than ε₂ in both, and no such range is 0.05 eV wide. Within that stretch it comes nearest at 4.75 eV, where ε is −0.84 + 12i across c and 0.95 + 14i along c.", "The remaining notes are on the crystal's structure and ground state.", "The ground state's Fermi level lies about 0.6 eV below a gap of about 0.7 eV, with 1 hole between them for every 15 atoms."]}, "run_times": {"this_property": ["r²SCAN single point with independent-particle optics (15 atoms, 6×6×6 k-mesh, 87 empty bands, k·p interpolation between the k-points): 73 min on 4 vCPUs (AMD EPYC)."]}}